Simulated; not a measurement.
{"formula": "Ra3Y2Cu2PtO10", "space_group": "C2/m", "property": "Bader charges", "method": {"name": "r²SCAN+U (U = 3 eV on Cu), with Bader's analysis of the density", "program": "our DFT code", "known_error": "In our tests on over 100 crystals, our DFT code's and VASP's mean charges of an element differed by 0.01 e in the median, and by about 0.3 e at most, in perchlorates, where our DFT code's match a calculation with all the electrons."}, "notes": ["Sites are numbered by element in the order of the structure's list, and are given only where an element's atoms differ by 0.05 e or more.", "A Bader charge is not an oxidation state: in a salt it's usually smaller, and in an alloy it also counts how the atoms share the space.", "Our own script averages the atoms' charges, and gives any maximum of the density on a bond between two like atoms of a non-metal or metalloid to those atoms.", "The values leave out spin–orbit coupling.", "The remaining notes are on the crystal's structure and ground state.", "One compound that might be among its lowest competing phases, Ra₁₄Y₇Cu₂₀O₄₂ (structure by analogy, space group P1, with 83 atoms in its primitive cell), went uncalculated, so the energy above the hull may be too low.", "Nearly all the compounds of Ra from which the hull is built are copies of like elements' compounds, so a missing competing phase is likelier than usual.", "In our tests on ten oxides and oxychlorides of divalent Cu, the gap in r²SCAN with a U missed measured ones by 0.4 eV on average, and was from 1.0 too narrow to 0.4 too wide.", "r²SCAN+U can choose the wrong magnetic order, or give one to a crystal that really has none.", "Where Cu is beyond divalent, the gap and the moments can be false: r²SCAN with a U gave both to LaCuO₃, whose films are paramagnetic metals (Wang et al., arXiv:2504.07369, 2025)."], "structure": {"cell": {"a": 12.683, "b": 5.928, "c": 7.418, "beta": 105.4}, "sites": [["Ra", "2a", 0, 0, 0], ["Ra", "4i", 0.1524, 0, 0.5373], ["Y", "4i", 0.3106, 0, 0.1251], ["Cu", "4i", 0.4078, 0, 0.795], ["Pt", "2d", 0, 0.5, 0.5], ["O", "4i", 0.336, 0, 0.4496], ["O", "8j", 0.0165, 0.2865, 0.7199], ["O", "8j", 0.1852, 0.2734, 0.1291]], "relaxed_in": "r²SCAN+U (U = 3 eV on Cu)", "starting_structure": "a guess, made by putting other elements into another crystal's structure, with its cell estimated from like compounds, by learned potentials and a fit to DFT's volumes"}, "values": {"mean_charges_e": {"Ra": 1.61, "Y": 2.2, "Cu": 1.05, "Pt": 1.45, "O": -1.28}, "charges_of_unlike_sites_e": {"O1": -1.26, "O2": -1.2, "O3": -1.37}, "mean_basin_volumes_Å3": {"Ra": 25.5, "Y": 12.6, "Cu": 10.7, "Pt": 12.0, "O": 13.4}}, "ground_state": {"method": "r²SCAN+U", "program": "our DFT code", "energy_above_hull_meV_per_atom": 0, "magnetic_order": "antiferromagnetic"}, "run_times": {"this_property": ["Our DFT code, r²SCAN+U single point with Bader charges (18 atoms, 162 k-points, spin-polarised): 2.1 min on 16 vCPUs (Intel Xeon)."]}}